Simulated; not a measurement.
{"formula": "Tl3Pu2ZrS6", "space_group": "C2/m", "property": "orbital make-up of the electronic states", "method": {"name": "r²SCAN+rVV10, with Löwdin's projections of the states", "program": "our DFT code", "known_error": "In our tests on 61 crystals, our DFT code and VASP agreed within 0.05 eV on a centre and 1 point on a share nine times in ten, but another choice of orbitals often changes a share by 10 to 60% of itself, and typically moves a centre by 0.1 eV, or by 0.3 for an early metal's d and 0.7 for a metal's p."}, "notes": ["Our DFT code projects the states on free atoms' orbitals, made orthogonal by Löwdin's method, and our own script averages over energy, so counts and shares are approximate.", "A shell's centre is the mean energy of the middle 80% of its filled states, over all its element's atoms, and its marks are the means around their 10% and 90% points. Its count includes its share of the bonds, so a formally empty shell has one too.", "In reality the 5f states of Pu are much changed by spin–orbit coupling and by correlation, which are left out, so their figures are only a rough guide.", "Densities of states are of both spins, and are converged to about 5%, except beside narrow peaks and in dips. Those at the Fermi level are averaged over about 0.1 eV, so beside a steep edge they take in its tail.", "The rest of the states lies in shells that aren't named, such as most elements' outer s, or in no orbital, as between the atoms. Most metals' empty p shells aren't projected on, so their neighbours' counts and shares take in part of that weight.", "The d shell of Pu is wide enough to take in part of the neighbours' states, so its weight in the filled states and at the Fermi level can be too high.", "These states are calculated without spin–orbit coupling, which would split Tl 6p.", "The remaining notes are on the crystal's structure and ground state.", "A partly filled 5f shell has several states in r²SCAN, and a calculation can end in one that is up to 0.1 eV per atom above the lowest, with another gap and another ranking of the magnetic orders. In our tests, r²SCAN's volumes for metals with moments on plutonium ran from 6% too small to 10% too large.", "The ground state's moments on plutonium are the spins alone, without the orbital moments that spin–orbit coupling brings. The real moments on plutonium, and their order, may be quite different, and in many such metals they vanish.", "DFT can miss strong correlation in the 5f bands of plutonium, so the real states at the Fermi level may be quite different.", "r²SCAN+rVV10 can give a metal moments that are too large, or that the real one lacks, and can choose the wrong order."], "caution": "The crystal's structure or ground state is in some doubt; see the notes after the results.", "values": {"filled_shells": {"Tl 6s": {"electrons_per_atom": 1.8, "centre_eV": -5.87, "lower_mark_eV": -7.6, "upper_mark_eV": -2.7}, "Tl 6p": {"electrons_per_atom": 0.9, "centre_eV": null, "lower_mark_eV": null, "upper_mark_eV": -2.9}, "Pu 6d": {"electrons_per_atom": 2.0, "centre_eV": null, "lower_mark_eV": null, "upper_mark_eV": -2.7}, "Pu 5f": {"electrons_per_atom": 5.5, "centre_eV": -0.94, "lower_mark_eV": -2.4, "upper_mark_eV": -0.4}, "Zr 4d": {"electrons_per_atom": 2.6, "centre_eV": null, "lower_mark_eV": null, "upper_mark_eV": -1.3}, "S 3p": {"electrons_per_atom": 4.5, "centre_eV": -4.01, "lower_mark_eV": -5.7, "upper_mark_eV": -2.8}}, "states_at_the_fermi_level_per_eV_per_atom": 0.44, "mean_states_per_eV_per_atom_in_ranges_from_the_fermi_level": {"−1.5 to 0 eV": 0.56, "−0.3 to 0 eV": 0.28, "0 to 0.3 eV": 0.5, "0 to 1.5 eV": 0.73}, "shares_at_the_fermi_level_percent": {"Pu 5f": 68, "Zr 4d": 15, "Pu 6d": 7, "S 3p": 4, "Tl 6p": 3, "the rest": 3}, "states_at_the_fermi_level_per_eV_per_atom_of_its_element": {"Tl 6s": 0.003, "Tl 6p": 0.051, "Pu 6d": 0.18, "Pu 5f": 1.79, "Zr 4d": 0.79, "S 3p": 0.037}}, "structure": {"cell": {"a": 6.879, "b": 12.002, "c": 7.766, "beta": 107.33}, "sites": [["Tl", "2a", 0, 0, 0], ["Tl", "4g", 0, 0.3284, 0], ["Pu", "4h", 0, 0.1655, 0.5], ["Zr", "2d", 0, 0.5, 0.5], ["S", "4i", 0.2559, 0, 0.7051], ["S", "8j", 0.2216, 0.3445, 0.6973]], "relaxed_in": "r²SCAN+rVV10", "starting_structure": "a calculated one from the Alexandria database"}, "ground_state": {"method": "r²SCAN+rVV10", "program": "our DFT code", "energy_above_hull_meV_per_atom": 41, "magnetic_order": "ferromagnetic", "kind_of_order_is_decided_in_this_method": false}, "notes_on_the_results": {"notes": ["Part of Tl 6p lies far down, among the s bands, which pull its lower mark down to −13.7 eV, and can pull its centre too, which comes out at −6.03 eV, so neither is given as a value.", "Part of Pu 6d lies far down, among the s bands, which pull its lower mark down to −13.9 eV, and can pull its centre too, which comes out at −6.21 eV, so neither is given as a value.", "Part of Zr 4d lies far down, among the s bands, which pull its lower mark down to −10.4 eV, and can pull its centre too, which comes out at −4.37 eV, so neither is given as a value.", "Energies are from the Fermi level, and states are counted down to −12 eV, or −17 for Tl 6s, Tl 6p, Pu 6d, Zr 4d and S 3p. A shell may have gaps between its marks, so its centre is a mean and needn't be a level. Weight in a distant band can pull a mark far out, and the centre too.", "Within 1.5 eV of the Fermi level the density of states, per eV and atom and averaged over about 0.1 eV, is highest (1.44) at −0.60 eV. It stays above half of that from −0.78 to −0.48 eV. Within 1.5 eV of the Fermi level it is lowest (0.039) at −0.30 eV.", "The remaining notes are on the crystal's structure and ground state.", "The magnetic order is undecided, since the lowest states are too close to rank with confidence."]}, "run_times": {"this_property": ["Our DFT code, r²SCAN+rVV10 single point with density of states (12 atoms, 180 k-points, 1,296-point k-mesh for the density of states, spin-polarised): 4.1 min on 16 vCPUs (Intel Xeon)."]}}